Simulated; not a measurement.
{"step": "chain-C6* → CCCCC* + C*", "abbreviations": {"chain-C6": "a chain of bare carbon atoms, C6"}, "face": "θ-CuAl₂(001)", "about": "Part of a survey of atoms and small clusters of C, B, Si and P, some with N or O, which a precursor or co-reactant might leave in the thermal atomic layer deposition of CuAl2 on itself. The slab was cut from the crystal at rev-vdW-DF2's lattice (a = 6.044, c = 4.870 Å), and is 7.1 Å thick, with its lowest 55% of atoms held and Al outermost. In rev-vdW-DF2 it had the lowest surface energy of 29 endings of 9 low-index faces that aren't polar, each in its smallest cell, at chemical potentials midway between those of the film's equilibria with its two neighbouring solids. In rev-vdW-DF2's tests of this slab with Cl, CO and an adatom, a finer k-mesh than the energies' moved an energy of adsorption by up to 0.07 eV (5.8%), a wider cell (where the site was the same) by 0.02 eV (1.8%), and more held layers by 0.10 eV (8.0%), where the percentages are of those energies' mean size. The film is taken to be this form of the crystal, though it may grow in another, or be amorphous.", "method": "Plane-wave PAW DFT in our DFT code. rev-vdW-DF2 made the structures and vibrations, from starts that learned potentials proposed, and r²SCAN+rVV10, optB88-vdW and RPBE are single points on those structures. optB88-vdW is close kin to rev-vdW-DF2, so their agreement shows little, and RPBE has no dispersion, so it binds large fragments too weakly. A star marks what is adsorbed. Each fragment is alone in its cell on a clean face, where a film that grows is crowded and rough. Energies are electronic, with no zero-point energy unless they say so. The slab is Al64Cu24, with its lowest 48 atoms held, in a cell of 1.46 nm² by 22.5 Å, with a dipole correction. Its k-mesh is 3×3 for structures and 3×3 for energies, which are extrapolated from a Gaussian smearing of 0.2 eV. Each energy had a search for lower electronic states. rev-vdW-DF2's also tested for a magnet, and the other methods have spin only where it found one. Wavenumbers are with the slab held still, so by the reduced mass the stretch of a bond to one of its atoms is too low, by up to about half where that atom is much the lighter. Reactants and products are each at their lowest found, and apart, from runs that aren't among those timed here. Atoms count as bonded within 1.22 times the sum of their covalent radii plus 0.1 Å, and hollows of different stacking aren't told apart.", "search": "The learned potential PET-MAD began 18 scans and 40 guesses with the bonds half made, and refined the lowest, which it also tried at 24 other places. Another learned potential climbed from 32 copies of the lowest tops. DFT tried 2 of the lowest paths, and a lower one may exist. Moves between sites and conformers are taken to be faster than the step. One calculator jumped between all these structures, which is the likely cause of any warning on its trajectory's energy.", "known_errors": ["Against 15 barriers of small molecules on Ru, Rh, Ir and NiAl, derived from measurements (three are those of functionals that match molecular beams, one of them RPBE), the mean absolute error was 0.41 eV (46% of the mean size) in rev-vdW-DF2, 0.50 (55%) in r²SCAN+rVV10, 0.35 (39%) in optB88-vdW and 0.16 (18%) in RPBE. On average rev-vdW-DF2 put the 7 from the gas 0.56 eV (77%) too low, the 5 splittings on the surface 0.29 eV (31%) too low and the 3 recombinations 0.28 eV (22%) too high. In rev-vdW-DF2, 29 differences between them of over 0.2 eV (0.87 on average) were 58% off, and 86% had the right sign. So rev-vdW-DF2 missed our pass mark (0.2 eV and 25%, with differences under 50% off and 85% right in sign). RPBE met it. Trends between faces are barely tested. No measured case had a halogen, a precursor or a large ligand, or was on Mo or a silicide.", "No measured case had B, Si, P, a bare cluster or a C–C scission, and the error in an energy of formation grows with each atom.", "A random 162 steps were searched again on PET-MAD alone, about three times as hard and from another seed. In rev-vdW-DF2 its top was over 0.1 eV lower (about 14% of a typical barrier) in 24, and that much higher in 11. Only 10 of the lower ones were converged saddles that lead to the products, and those were at most 0.5 eV lower.", "As a test of the program alone, VASP made r²SCAN+rVV10 single points on the same structures for 1099 steps of smaller fragments without spin. Its barriers differed from our DFT code's by a mean 0.004 eV (0.6% of their mean size), and by at most 0.03."], "outcome": "The top is a saddle that was converged on DFT's forces, with a negative curvature along its mode. DFT relaxations from its two sides gave the structures before and after it. Those could stop at 0.05 eV/Å, so either may be a shelf and no true minimum.", "top_above_the_reactants_eV": {"rev-vdW-DF2": 1.47, "r²SCAN+rVV10": 1.59, "optB88-vdW": 1.35, "RPBE": 1.5, "range": "0.24 eV, 16% of their mean size (0.24 eV without RPBE)"}, "reaction_energy_eV": {"rev-vdW-DF2": -0.01, "r²SCAN+rVV10": -0.02, "optB88-vdW": -0.07, "RPBE": -0.07, "range": "0.06 eV, of values near zero (0.06 eV without RPBE)", "signs": "too near zero to tell"}, "rates": {"about": "By transition-state theory, at kT/h over the highest in free energy of the top and the two sides, with no tunnelling, diffusion or count of equivalent paths. Where two fragments meet, a constant is per site, and is to be multiplied by both coverages. The adsorbate's atoms vibrate harmonically on a rigid slab, with imaginary modes and those under 50 cm⁻¹ raised to that, which understates the entropy of what is loosely bound.", "°C": [200, 300, 400], "forward": {"rev-vdW-DF2_zero_point_change_to_the_top_eV": -0.04, "rev-vdW-DF2_prefactor_over_the_top_at_300_°C_per_s": "5.2e+12", "log10_rate_constant_per_s": {"rev-vdW-DF2": [-2.6, 0.1, 2.0], "r²SCAN+rVV10": [-3.8, -0.9, 1.2], "optB88-vdW": [-1.3, 1.2, 2.9], "RPBE": [-2.8, -0.1, 1.8], "range": [2.5, 2.1, 1.7], "range_without_RPBE": [2.5, 2.1, 1.7]}}, "backward": {"rev-vdW-DF2_zero_point_change_to_the_top_eV": -0.01, "rev-vdW-DF2_prefactor_over_the_top_at_300_°C_per_s": "8.1e+12", "log10_rate_constant_per_s": {"rev-vdW-DF2": [-2.8, 0.0, 1.9], "r²SCAN+rVV10": [-4.2, -1.2, 1.0], "optB88-vdW": [-2.2, 0.5, 2.3], "RPBE": [-3.7, -0.8, 1.3], "range": [2.0, 1.7, 1.3], "range_without_RPBE": [2.0, 1.7, 1.3]}}}, "in_rev-vdW-DF2": {"apart": {"chain-C6*": "C to 3 Al (×2); C to 1 Al (×2)", "C*": "C to 4 Al and 1 Cu", "CCCCC*": "C to 3 Al (×2); C to 1 Al (×2)"}, "along_the_path": {"before": {"eV_against_the_top_on_the_structures_mesh": -1.04, "parting_C5–C6_Å": 1.46, "bonded": "C to 3 Al (×2); C to 1 Al; C to 2 Al"}, "top": {"eV_against_the_top_on_the_structures_mesh": 0.0, "parting_C5–C6_Å": 2.22, "bonded": "C to 3 Al (×2); C to 1 Al; C to 2 Al"}, "after": {"eV_against_the_top_on_the_structures_mesh": -1.43, "parting_C5–C6_Å": 3.06, "bonded": "C to 3 Al (×2); C to 1 Al (×3); C to 4 Al and 1 Cu"}}, "at_the_top": {"bonds_to_the_slab_Å": {"C1–Al(s)": [2.03, 2.04, 2.1], "C2–Al(s)": [2.42], "C5–Al(s)": [2.01, 2.21], "C6–Al(s)": [1.9, 1.97, 1.98]}, "own_bonds_Å": {"C1–C2": 1.34, "C2–C3": 1.28, "C3–C4": 1.31, "C4–C5": 1.29}, "bader_charge_e": -4.96, "bader_charges_e": {"C1": -1.51, "C2": -0.37, "C3": 0.03, "C4": -0.3, "C5": -0.77, "C6": -2.04}, "work_function_eV": {"clean": 4.06, "with_it": 4.49}, "largest_move_of_a_slab_atom_Å": 0.77, "wavenumbers_cm-1": "315i 114 172 219 286 319 350 365 437 451 460 479 492 676 934 1317 1804 1821", "structure_Å": "C1 0.00 0.00 1.29; C2 -0.40 -1.00 2.09; C3 -0.95 -2.02 2.64; C4 -1.59 -3.12 2.34; C5 -2.23 -4.08 1.74; C6 -4.20 -3.35 1.03; Al(s) 0.59 -1.49 -0.07; Al(s) 1.33 1.25 0.40; Al(s) -1.52 0.66 0.09; Al(s) -2.62 -2.79 0.00; Al(s) -1.60 -5.47 0.42; Al(s) -5.23 -1.77 0.45; Al(s) -4.85 -4.99 0.32"}}, "doubts": ["Some of these results are doubtful; see the notes after them."], "notes_on_the_results": {"doubts": ["CCCCC* moves distant atoms of the slab by up to 0.49 Å, so its energy may include a change of the face itself.", "The top moves an atom of the slab by 0.77 Å, so it doesn't simply lie on the face as that was cut."]}, "run_times": ["a search for a fragment's poses with the learned potential PET-MAD (94 atoms): 615 s on 16 vCPUs (AMD EPYC).", "a search for a step's saddles with the learned potential PET-MAD (94 atoms): 463 s on 16 vCPUs (Intel Xeon).", "rev-vdW-DF2 search for a saddle and its ends in our DFT code, with the learned potential PET-MAD choosing the steps (94 atoms): 961 s on 16 vCPUs (AMD EPYC).", "rev-vdW-DF2 relaxation of a slab in our DFT code (88 atoms): 45 s on 16 vCPUs (AMD EPYC).", "rev-vdW-DF2 single point on a slab in our DFT code, with a search for lower electronic states, 3 runs (88 to 94 atoms): 23 to 353 s each on 16 vCPUs (AMD EPYC, Intel Xeon).", "r²SCAN+rVV10 single point on a slab in our DFT code, with a search for lower electronic states, 2 runs (88 to 94 atoms): 96 to 324 s each on 16 vCPUs (AMD EPYC).", "optB88-vdW single point on a slab in our DFT code, with a search for lower electronic states, 2 runs (88 to 94 atoms): 29 to 165 s each on 16 vCPUs (AMD EPYC, Intel Xeon).", "RPBE single point on a slab in our DFT code, with a search for lower electronic states, 2 runs (88 to 94 atoms): 28 to 61 s each on 16 vCPUs (AMD EPYC, Intel Xeon).", "searches for saddles and their ends with a learned potential, and not DFT (94 atoms): 23 s on one shared H100.", "rev-vdW-DF2 force constants of an adsorbate by finite differences in our DFT code (94 atoms): 772 s on 16 vCPUs (AMD EPYC)."]}